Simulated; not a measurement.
{"formula": "MgCr2Ge4O12", "space_group": "C2", "property": "electric field gradients and quadrupole couplings", "method": {"name": "r²SCAN+U (U = 1 eV on Cr)", "program": "dft", "known_error": "In our tests on 74 crystals, none a known magnet or with a U, 83 quadrupole couplings lay typically 10% from the measured ones, but small ones can be far off, and in four salts with nearly degenerate d orbitals Fe's Mössbauer splittings were mostly 1.6 to 3 times too large."}, "notes": ["The gradients are for atoms at rest. Vzz is the tensor's principal value of largest size. A coupling is the size of eQVzz/h, for the isotope's tabulated quadrupole moment Q (Stone, IAEA, INDC(NDS)-0833, 2021). A site's number counts its element's sites in the structure's order.", "The gradients are those of the magnetic state, whose order, uneven filling of the orbitals or slight distortion can give a site a gradient or an asymmetry that the structure's symmetry forbids. Where it makes a site's atoms differ, the largest is given. An NQR line leaves out the hyperfine field of that order, which would split it.", "The remaining notes are on the crystal's structure and ground state.", "In our tests on oxides, the gap in r²SCAN with a U missed measured ones by 0.5 eV on average, and was about as often too wide as too narrow.", "r²SCAN+U can choose the wrong magnetic order, or give one to a crystal that really has none."], "caution": "Some of these results are doubtful; see the notes after them.", "structure": {"cell": {"a": 10.26, "b": 8.688, "c": 5.431, "beta": 112.46}, "sites": [["Mg", "2a", 0, -0.0005, 0], ["Cr", "2a", 0, 0.6341, 0], ["Cr", "2b", 0, 0.8098, 0.5], ["Ge", "4c", 0.2046, 0.3208, 0.985], ["Ge", "4c", 0.2143, 0.1266, 0.5056], ["O", "4c", 0.1028, 0.6445, 0.3939], ["O", "4c", 0.1076, 0.8158, 0.8995], ["O", "4c", 0.1187, 0.9572, 0.4131], ["O", "4c", 0.139, 0.2563, 0.6584], ["O", "4c", 0.1444, 0.1851, 0.1588], ["O", "4c", 0.1578, 0.5057, 0.0254]], "relaxed_in": "r²SCAN+U (U = 1 eV on Cr)", "starting_structure": "a calculated one from the Materials Project"}, "values": {"sites": {"Mg": {"Vzz_1e21_V_per_m2": 1.6, "asymmetry": 0.36, "Vzz_axis": "at 49° to its shortest bond (to O)", "isotope": "25Mg", "quadrupole_coupling_size_MHz": 7.7, "highest_NQR_line_MHz": 2.25}, "Cr1": {"Vzz_1e21_V_per_m2": -2.52, "asymmetry": 0.4, "isotope": "53Cr", "quadrupole_coupling_size_MHz": 9.13, "highest_NQR_line_MHz": 4.69}, "Cr2": {"Vzz_1e21_V_per_m2": 3.57, "asymmetry": 0.16, "isotope": "53Cr", "quadrupole_coupling_size_MHz": 12.9, "highest_NQR_line_MHz": 6.5}, "Ge1": {"Vzz_1e21_V_per_m2": -6.59, "asymmetry": 0.47, "isotope": "73Ge", "quadrupole_coupling_size_MHz": 31.2, "highest_NQR_line_MHz": 5.11}, "Ge2": {"Vzz_1e21_V_per_m2": 11.2, "asymmetry": 0.7, "isotope": "73Ge", "quadrupole_coupling_size_MHz": 53.3, "highest_NQR_line_MHz": 8.52}, "O1": {"Vzz_1e21_V_per_m2": 9.55, "asymmetry": 0.8, "isotope": "17O", "quadrupole_coupling_size_MHz": 5.91, "highest_NQR_line_MHz": 1.62}, "O2": {"Vzz_1e21_V_per_m2": 6.88, "asymmetry": 0.56, "isotope": "17O", "quadrupole_coupling_size_MHz": 4.26, "highest_NQR_line_MHz": 1.21}, "O3": {"Vzz_1e21_V_per_m2": 10.4, "asymmetry": 0.3, "isotope": "17O", "quadrupole_coupling_size_MHz": 6.45, "highest_NQR_line_MHz": 1.9}, "O4": {"Vzz_1e21_V_per_m2": 12.2, "asymmetry": 0.49, "isotope": "17O", "quadrupole_coupling_size_MHz": 7.57, "highest_NQR_line_MHz": 2.18}, "O5": {"Vzz_1e21_V_per_m2": 10.0, "asymmetry": 0.91, "isotope": "17O", "quadrupole_coupling_size_MHz": 6.2, "highest_NQR_line_MHz": 1.66}, "O6": {"Vzz_1e21_V_per_m2": 10.6, "asymmetry": 0.51, "isotope": "17O", "quadrupole_coupling_size_MHz": 6.58, "highest_NQR_line_MHz": 1.89}}}, "ground_state": {"method": "r²SCAN+U", "program": "dft", "energy_above_hull_meV_per_atom": 59, "magnetic_order": "ferromagnetic", "kind_of_order_is_decided_in_this_method": false}, "notes_on_the_results": {"notes": ["Where the asymmetry is near 1, Vzz's sign and axis say little.", "The remaining notes are on the crystal's structure and ground state.", "The magnetic order is undecided, since the lowest states are too close to rank with confidence.", "The gap depends on the order: in r²SCAN+U and on the same k-points, another state, with opposed spins and no net moment, has a gap that is 0.12 eV wider."]}, "run_times": {"this_property": ["r²SCAN+U single point with electric field gradients (19 atoms, 240 k-points, spin-polarised): 52 s on 16 vCPUs (AMD EPYC)."]}}